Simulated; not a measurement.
{"formula": "Mg6NiCu5", "space_group": "Immm", "property": "electric field gradients and quadrupole couplings", "method": {"name": "r²SCAN", "program": "dft", "known_error": "In our tests on 74 crystals, 83 quadrupole couplings of various elements lay typically 10% from the measured ones, and within 25% four times in five, though small ones can be far off."}, "caution": "Some of these results are doubtful; see the notes after them.", "values": {"sites": null}, "structure": {"cell": {"a": 4.38, "b": 6.219, "c": 13.153}, "sites": [["Mg", "4g", 0, 0.2447, 0], ["Mg", "8l", 0, 0.2526, 0.3357], ["Ni", "2b", 0, 0.5, 0.5], ["Cu", "2c", 0.5, 0.5, 0], ["Cu", "4i", 0, 0, 0.1674], ["Cu", "4j", 0.5, 0, 0.3324]], "relaxed_in": "r²SCAN", "starting_structure": "a calculated one from the Alexandria database"}, "ground_state": {"method": "r²SCAN", "program": "dft", "energy_above_hull_meV_per_atom": 58, "magnetic_order": "none"}, "notes_on_the_results": {"notes": ["The gradients are for atoms at rest. Vzz is the tensor's principal value of largest size, in 10²¹ V/m², and η its asymmetry. C_Q is the size of eQVzz/h, for ⁶³Cu, which has spin 3/2 and Q = −220 mb (Stone, IAEA, INDC(NDS)-0833, 2021). A site's number counts its element's sites in the structure's order. None is given as a value, since a gradient at Cu didn't settle.", "At Cu1, Vzz = −1.30 along b and η = 0.20, so ⁶³Cu has C_Q = 6.94 MHz and its NQR line at 3.49 MHz. A coarser mesh of k-points changes it by 5%.", "At Cu2, Vzz = +0.68 along b and η = 0.17, so ⁶³Cu has C_Q = 3.59 MHz and its NQR line at 1.81 MHz. A coarser mesh of k-points changes it by 14%.", "The gradient at Cu3 didn't settle, since its Vzz of about −0.15 changes by 0.07 on a coarser mesh of k-points.", "By Löwdin's projections, Cu1's d orbitals hold 9.86 electrons, and dxy + dx²−y² − (dxz + dyz)/2 − dz² is 0.00, with z along the axis of Vzz; Cu2's d orbitals hold 9.86 electrons, and dxy + dx²−y² − (dxz + dyz)/2 − dz² is 0.00, with z along the axis of Vzz. These counts move charge from anions to cations, so they compare only between sites with like neighbours, and to about 0.03 electron. A positive imbalance makes Vzz more positive, but uneven p orbitals, which aren't counted, often outweigh it.", "Vzz at other sites: Mg1 −0.26, Mg2 −0.29, Ni +0.27. Vzz at Ni is unsure, since it changes much with the k-points.", "At another element's site that isn't called unsure, a coarser mesh of k-points may change the gradient by up to a quarter, or by 0.04 × 10²¹ V/m² where it is small.", "The remaining notes are on the crystal's structure and ground state.", "The crystal's relaxation began in space group C2/m with 12 atoms in the primitive cell, and ended within 0.03 Å of the higher symmetry of space group Immm."]}, "run_times": {"this_property": ["r²SCAN single point with electric field gradients, 2 runs (12 atoms): 26 s (1,125 k-points) and 27 s (480 k-points) on 16 vCPUs.", "r²SCAN single point (12 atoms, 480 k-points): 40 s on 16 vCPUs (Intel Xeon).", "Together these used 25 vCPU-minutes."]}}